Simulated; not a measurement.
{"formula": "RhCu6", "space_group": "R-3m", "property": "optical response and colour of a metal", "method": {"name": "r²SCAN", "program": "dft", "known_error": "In our tests on 21 metals, its reflectance near 633 nm missed the measured one by 4 percentage points in the median, but by 19 to 28 in copper, TiN and AuAl₂, and in an earlier test by 38 in VN."}, "notes": ["The spectrum is that of independent particles, without local fields or spin–orbit coupling. The free electrons' damping isn't calculated, but taken as 0.1 eV. The transitions between bands are smeared by 0.1 eV, and their lifetimes, which would smooth peaks and dips, are left out.", "A reflectance is a flat surface's at normal incidence, and the colour is that of its mirror reflection in daylight. They and ε are means over polarisations. The film is free-standing and has that mean ε, and the sunlight is AM1.5G. The sphere is far smaller than the wavelength, and a value for a range is a mean over photon energy.", "r²SCAN puts the filled d bands of Cu too high, so any transitions from them begin too low, in a true metal by some tenths of an eV.", "The lowest plasmon is taken as the first energy at which ε₁ rises through zero with an ε₂ under 2, or under 5 if that zero is sharp."], "structure": {"cell": {"a": 4.064, "c": 17.449}, "sites": [["Rh", "3a", 0, 0, 0], ["Cu", "6c", 0, 0, 0.1441], ["Cu", "6c", 0, 0, 0.2815], ["Cu", "6c", 0, 0, 0.4269]], "relaxed_in": "r²SCAN", "starting_structure": "a calculated one from the Alexandria database"}, "values": {"unscreened_plasma_energy_of_free_electrons_eV": 4.81, "least_unscreened_plasma_energy_over_polarisations_eV": 3.94, "polarisation_of_plasmon_and_onset": "across c", "lowest_plasmon_eV": null, "interband_onset_eV": null, "reflectance_percent": {"450 nm": 61, "550 nm": 66, "633 nm": 69, "650 nm": 69}, "permittivity_at_633_nm": {"ε1": -13, "ε2": 19}, "interband_ε2": {"0.5 eV": 93, "0.75 eV": 53, "1 eV": 46, "1.25 eV": 43, "1.5 eV": 33, "2 eV": 18, "3 eV": 9.2, "5 eV": 4.7}, "plasmonic_quality_−ε1/ε2_at_633_nm": 0.68, "colour_CIELAB": {"L*": 85, "a*": 0, "b*": 4, "C*": 4}, "sunlight_absorbed_by_an_opaque_piece_percent": 31, "daylight_through_a_10_nm_film_percent": 24, "width_of_hyperbolic_range_eV": 0.0, "absorption_of_a_small_sphere_in_water_um2_per_um3": {"400 to 700 nm": 18, "700 to 1350 nm": 3.6}, "mean_interband_ε2_from_800_to_2500_nm": 50}, "ground_state": {"method": "r²SCAN", "program": "dft", "energy_above_hull_meV_per_atom": 38, "magnetic_order": "none"}, "notes_on_the_results": {"notes": ["The free electrons' plasma energy is 4.81 eV (5.2 across c and 3.9 along c). The plasmon is given for light polarised across c, where the crystal conducts best. That polarisation's ε₁ first rises through zero at 4.85 eV, but with an ε₂ of 4.5 that is too damped to count as a plasmon. With such a loss a zero counts only if its width is under a fifth of its energy, and this one's width is 1.54 eV. That polarisation has no plasmon up to 24 eV.", "Up to 8 eV, the mean ε₂ of the transitions between bands has a local peak of 6.2 at 5.4 eV. For light polarised across c, the ε₂ of the transitions between bands is already over 1 at 0.3 eV, the lowest energy that is looked at, so no onset is given.", "At 633 nm, depending on the polarisation, it reflects 67% across c and 72% along c, a contrast of 5 points.", "Between 0.5 and 5 eV, a small sphere of it in water absorbs with its most prominent peak at 4.36 eV, where its cross-section for each volume is 85 μm² per μm³ and ε is −1.9 + 4.9i. The sphere's plasmon needs ε₁ near −3.5 and a small ε₂.", "From 7.67 eV to 7.98 eV, ε₁ is negative for one polarisation and positive for another, and that is the widest of several such stretches. But to count as hyperbolic it has to be larger in size than ε₂ in both, and no such range is 0.05 eV wide. Within that stretch it comes nearest at 7.87 eV, where ε is 0.19 + 3.1i across c and −0.17 + 2.8i along c."]}, "run_times": {"this_property": ["r²SCAN single point with independent-particle optics (7 atoms, 864 k-points, 100 bands, k·p interpolation between the k-points): 88 s on 4 vCPUs (AMD EPYC)."]}}